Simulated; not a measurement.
{"formula": "CaLaC", "space_group": "C2/m", "property": "relaxed structure and formation energy", "method": {"name": "r²SCAN", "program": "dft", "known_error": "On alloys and other crystals with few anions or none in our tests, it missed measured formation enthalpies by 0.05 eV per atom and volumes by 1.5% on average. Its competing phases and elements may have used any of our builds. Put on one zero, their energies agreed within 0.13 meV per atom in nine of ten, but about one magnetic run in fifty ended in another state."}, "notes": ["A learned potential took the relaxation's first steps, and DFT finished it. No distortion of lower symmetry was looked for, except any that an order of spins or orbitals brings, so the crystal may be unstable against one.", "The states at the Fermi level are averaged over about 0.1 eV.", "Our list of phases has no other structure of this formula, so none was compared."], "structure": {"cell": {"a": 7.491, "b": 3.888, "c": 13.137, "beta": 96.58}, "sites": [["Ca", "4i", 0.1313, 0, 0.3781], ["La", "4i", 0.3863, 0, 0.1146], ["C", "4i", 0.0815, 0, 0.0272]], "relaxed_in": "r²SCAN", "before_relaxation": {"source": "a calculated one from the Alexandria database", "space_group": "C2/m", "cell": {"a": 7.47, "b": 3.839, "c": 13.238, "beta": 96.02}, "sites": [["Ca", "4i", 0.1301, 0, 0.3782], ["La", "4i", 0.3842, 0, 0.1138], ["C", "4i", 0.0823, 0, 0.0268]]}}, "values": {"formation_energy_eV_per_atom": -0.192, "energy_above_hull_meV_per_atom": null, "cohesive_energy_eV_per_atom": 4.73, "band_gap_eV": 0.0, "states_at_fermi_level_per_eV_per_atom": 0.64, "unenhanced_sommerfeld_coefficient_mJ_per_K2_per_mol_of_atoms": 1.51, "density_g_per_cm3": 3.34, "volume_Å3_per_atom": 31.68, "magnetic_order": "antiferromagnetic", "kind_of_order_is_decided_in_this_method": true, "net_moment_μB_per_formula_unit": 0.0, "dimensions_of_bonding": 3, "is_polar": false, "nearest_neighbours_Å": {"C–C": 1.34, "La–C": 2.44, "Ca–Ca": 3.89}, "neighbours": {"Ca": "9 Ca at 3.89 to 4.22 Å and 3 La (1 at 4.14 and 2 at 4.20 Å)", "La": "5 C (1 at 2.44, 2 at 2.72 and 2 at 2.76 Å), 9 La at 3.62 to 4.22 Å and 3 Ca (1 at 4.14 and 2 at 4.20 Å)", "C": "1 C at 1.34 Å and 5 La (1 at 2.44, 2 at 2.72 and 2 at 2.76 Å)"}, "lowest_mixture_of_other_formulas": null, "energy_above_that_mixture_meV_per_atom": null}, "notes_on_the_results": {"notes": ["The hull is built from a list of measured and predicted phases of these elements, in the same method. Most of those were relaxed by a learned potential and then loosely by DFT, which in a few left the potential's cell as it was. Unlike the crystal, the competing phases and elements weren't searched for opposed orders of spins that no one atom holds, which could lower some of them.", "The formation energy is relative to fcc Ca, double hcp La and graphite. The magnetic state that is counted for La may not be the lowest in this method, and a lower one would raise the formation energy.", "The relaxed crystal is itself among the listed phases, one from Alexandria.", "Each spin is spread over several atoms or lies between them. The spin density's absolute value adds up to 0.84 μB per formula unit, and the moments within atomic spheres, without their signs, to 0.02. The state that counts as parallel spins has a net moment of 0.56 μB per formula unit, though part of that state's own spin density is opposed, so that its absolute value adds up to 0.90. DFT often gives a metal weak moments that the real one lacks, so this one's may not be real."]}, "run_times": {"relaxation_and_ground_state": ["The learned potential PET-MAD, first guess at the structure, which DFT may not use (6 atoms): 9 s on 4 vCPUs (Intel Xeon).", "r²SCAN single point, 28 runs: from 11 s (6 atoms, 192 k-points, light settings) to 7.4 min (12 atoms, 320 k-points, spin-polarised) on 4 vCPUs, summing to 46 min.", "r²SCAN single point, 6 runs: from 12 s (6 atoms, 540 k-points) to 36 s (6 atoms, 540 k-points, spin-polarised) on 16 vCPUs (AMD EPYC), summing to 2.1 min.", "r²SCAN relaxation, 2 runs (6 atoms, 200 k-points): 12 s (5 steps) and 37 s (spin-polarised, 7 steps) on 16 vCPUs (AMD EPYC).", "r²SCAN relaxation (12 atoms, 120 k-points, spin-polarised, 6 steps): 2.6 min on 4 vCPUs (Intel Xeon).", "r²SCAN single point with band energies (12 atoms, 320 k-points, bands at 172 k-points, spin-polarised): 80 s on 16 vCPUs (Intel Xeon).", "Together these used 4.4 vCPU-hours."]}}